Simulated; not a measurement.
{"formula": "Mg3Sb2", "space_group": "P-3m1", "property": "point defect", "of": {"defect": "O on Sb's site"}, "method": {"name": "DD-RSH-CAM supercell at one k-point, with the atoms held where r²SCAN+rVV10 left them after a search in PBEsol, and corrected for its size", "program": "VASP 6.6.1, with our DFT code for the band gap and the permittivities, and pydefect 0.10.1 for the correction", "known_error": "Seventeen donors' levels were 0.19 eV from measured ones on average, but the six deeper than 0.1 eV were 0.4 off and the worst 1.7."}, "notes": ["Charges from +1 to −1 were calculated, in a supercell of 50 atoms whose images lie 10.7 Å apart. There, at one mean-value k-point, away from Γ, VASP relaxed twelve defect structures with PBEsol, and then, with r²SCAN+rVV10, the best at each charge that the defect held. A relaxation stops, often at its first step in the second functional, once it is predicted to gain under 4 meV more in the first or 8 meV in the second, and that gain is counted. One that runs out of steps may have up to 50 meV left. The size correction (after Kumagai and Oba) uses a static permittivity of 25 to 27 by axis.", "Only the nearest neighbours are listed, so longer bonds may be left out.", "A shallow level's depth isn't the hybrid's own, since the model takes its mass and permittivity from the study in r²SCAN.", "The remaining notes are on the crystal's structure and ground state.", "A real form can lie above another if it is made at high pressure or temperature. DFT can also misrank two forms, as r²SCAN puts rutile above anatase, and hcp Co above bcc.", "Without spin–orbit coupling, a narrow gap in r²SCAN+rVV10 of a compound of Sb, Te, Hg or Tl can be too wide as well as too narrow.", "With spin–orbit coupling a gap in r²SCAN+rVV10 is usually too narrow, so it needn't be nearer the real one than the gap without."], "caution": "The crystal's structure or ground state is in some doubt; see the notes after the results.", "values": {"host_band_gap_eV": 0.62, "stable_charges": [1, 0], "transition_levels": [{"charges": "+1/0", "above_valence_band_eV": 0.62, "below_conduction_band_eV": 0.0, "kind": "shallow donor"}]}, "structure": {"cell": {"a": 4.554, "c": 7.216}, "sites": [["Mg", "1a", 0, 0, 0], ["Mg", "2d", "1/3", "2/3", 0.3666], ["Sb", "2d", "1/3", "2/3", 0.7721]], "relaxed_in": "r²SCAN+rVV10", "starting_structure": "a measured one from the Crystallography Open Database"}, "ground_state": {"method": "r²SCAN+rVV10", "program": "our DFT code", "energy_above_hull_meV_per_atom": 7, "magnetic_order": "none"}, "notes_on_the_results": {"notes": ["VASP then ran DD-RSH-CAM on three of the defect's structures and on the perfect cell, with the atoms held. Those are the states that were stable in r²SCAN or might become so, and the hybrid hasn't tested any other charge. The valence-band top is the perfect cell's highest level, moved by r²SCAN's step from its k-point to the true top, and the gap of 0.6 eV is DD-RSH-CAM's by our DFT code. These values leave out spin–orbit coupling, which narrows the ground state's gap by 0.12 eV. DD-RSH-CAM's share of exact exchange falls from 100% at short range to 9% at long range, which is the inverse of the crystal's electronic permittivity, and is half way between at 0.4 Å.", "As the Fermi level rises through the gap, the defect's charge goes from +1 to 0. (+1/0) is shallow: no deeper state of its electron was found, and a hydrogen-like model with a calculated band mass of 0.22 free-electron masses binds it by under 0.01 eV. No negative state was found to be stable in the gap (though the crossing (+1/−1) lies only 0.19 eV inside the conduction band).", "Counting from the valence-band top, the study from r²SCAN+rVV10's energies, in HSE06's gap of 0.6 eV, has (+1/0) shallow, under 0.01 eV from the conduction-band bottom by a hydrogen-like model.", "At a charge of +1, it has 4 Mg at 2.04 Å, where Sb had 7 Mg at 2.81 to 3.10 Å (of which 3 Mg are now 4.26 to 4.32 Å away), and lies 1.2 Å off the site.", "In DD-RSH-CAM some of the charge is in a band at a charge of 0, so that state is left out.", "These further numbers aren't settled. A state at a charge of 0 isn't counted, since some of the charge is in a band. If it is counted, then by DD-RSH-CAM's own states, at +1, 0 and −1, (+1/0) lies 0.12 eV inside the conduction band. The energy of so spread an electron depends on the cell. At its one k-point, the perfect crystal's lowest empty level lies 0.34 eV above the conduction-band bottom, and the electron gains up to 0.15 eV by exchange with itself.", "The remaining notes are on the crystal's structure and ground state.", "The crystal lies 7 meV per atom above another structure of this formula, one from the Materials Project in space group Ia-3."]}, "run_times": {"this_property": ["Our DFT code, r²SCAN DFPT permittivity and Born charges with their ground state (5 atoms, 144 k-points, 1,152-point k-mesh for the density and further k-points of its own for the field's response): 1.8 min on 4 vCPUs (AMD EPYC).", "Our DFT code, RPA@r²SCAN dielectric matrix at one q-point with its ground state (5 atoms, 9 k-points, 1,163 empty bands, 150 eV screening cutoff): 12 s on 16 vCPUs (AMD EPYC).", "Our DFT code, DD-RSH-CAM single point (5 atoms, 144 k-points): 24 s on 16 vCPUs (AMD EPYC).", "Our DFT code, DD-RSH-CAM's screened stand-in single point with band energies (5 atoms, 144 k-points, bands at 2 k-points): 30 s on 16 vCPUs (AMD EPYC).", "Our DFT code, r²SCAN single point, 2 runs (5 atoms): 3 s (100 k-points) and 4 s (320 k-points) on 4 vCPUs (AMD EPYC).", "Our DFT code, r²SCAN single point with band energies, 4 runs (5 atoms): from 4 s (240 k-points, bands at 12 k-points) to 7 s (240 k-points, bands at 118 k-points) on 4 vCPUs (AMD EPYC), summing to 23 s.", "Our DFT code, HSE06 single point with band energies (5 atoms, 144 k-points, bands at 2 k-points): 33 s on 16 vCPUs (AMD EPYC).", "Our DFT code, r²SCAN DFPT Γ-point phonons, permittivity and Born charges with their ground state (5 atoms, 144 k-points, 1,152-point k-mesh for the density and further k-points of its own for the field's response): 46 s on 16 vCPUs (AMD EPYC).", "pydefect, finite-size charge corrections, 13 runs: 2 to 3 s each on 4 vCPUs, summing to 33 s.", "Its runs, timed or not, include those on the perfect crystal, and the semilocal search for the defect's structures."]}}